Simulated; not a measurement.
{"formula": "PdSe2", "space_group": "P2_1/c", "property": "point defect", "of": {"defect": "Br on Se's site"}, "method": {"name": "r²SCAN+rVV10 supercell at one k-point, searched from several starting structures in PBEsol, corrected for its size, and set against HSE06's band edges", "program": "VASP 6.6.1, with our DFT code for the band edges and the permittivity, and pydefect 0.10.1 for the correction"}, "notes": ["Charges from +1 to −1 were calculated, in a supercell of 48 atoms whose images lie 10.1 Å apart. There, at one mean-value k-point, away from Γ, VASP relaxed eleven defect structures with PBEsol, and then, with r²SCAN+rVV10, the best at each charge that the defect held. A relaxation stops, often at its first step in the second functional, once it is predicted to gain under 4 meV more in the first or 8 meV in the second, and that gain is counted. One that runs out of steps may have up to 50 meV left. The size correction (after Kumagai and Oba) uses a static permittivity of 9.0 to 18.1 by axis.", "Br₂ is taken as no richer than at 1000 K and 1 bar, and all else is at 0 K.", "Only the nearest neighbours are listed, so longer bonds may be left out."], "caution": "Some of these results are doubtful; see the notes after them.", "structure": {"cell": {"a": 4.176, "b": 5.723, "c": 5.88, "beta": 110.62}, "sites": [["Pd", "2a", 0, 0, 0], ["Se", "4e", 0.191, 0.1098, 0.6658]], "relaxed_in": "r²SCAN+rVV10", "starting_structure": "a calculated one from the Alexandria database"}, "values": {"host_band_gap_eV": 1.04, "stable_charges": [0, -1], "further_charges_may_be_stable": true, "transition_levels": [{"charges": "0/-1", "above_valence_band_eV": 0.75, "below_conduction_band_eV": 0.29}], "formation_energy_with_fermi_level_at_valence_band_top_eV": {"0": 1.57, "-1": 2.33}, "formation_energy_with_fermi_level_in_mid_gap_eV": 1.57, "growth_for_these_energies": {"favours_the_defect": "most", "chemical_potentials_from_elements_at_0_K_eV": {"Br": -1.08, "Se": -0.18}, "in_equilibrium_with": ["Br₂ gas at 1000 K and 1 bar", "solid PdSe from the Materials Project"]}, "unpaired_electrons": {"0": 1, "-1": 0}, "capture_of_a_carrier": {"charge_before": -1, "captures": "hole", "zero_phonon_line_eV": 0.75, "relaxation_energy_eV": 0.12, "mean_phonon_energy_meV": 15, "huang_rhys_factor": 8.1, "classical_barrier_to_nonradiative_capture_eV": 0.8, "emission_peak_if_radiative_eV": 0.63, "emission_width_at_300_K_eV": 0.19}}, "ground_state": {"method": "r²SCAN+rVV10", "program": "our DFT code", "energy_above_hull_meV_per_atom": 10, "magnetic_order": "none"}, "notes_on_the_results": {"notes": ["Aligned by the mean electrostatic potential, HSE06's valence-band top lies 0.43 eV below r²SCAN+rVV10's, and its conduction-band bottom 0.19 eV above r²SCAN+rVV10's, whose gap is 0.42 eV with the supercell's settings. Unless it is said below, a deep level stays put while those edges move, so its depth changes by that edge's shift.", "At a charge of 0, with one unpaired electron and 45% of the atoms' spin on one Se, it has 2 Pd at 2.51 to 2.55 Å and 1 Se at 3.03 Å, where Se had 1 Se at 2.40 Å and 2 Pd at 2.45 Å, and lies 0.3 Å off the site. At a charge of −1, it has 2 Pd at 2.51 to 2.54 Å, where Se had 1 Se at 2.40 Å and 2 Pd at 2.45 Å (of which 1 Se is now 3.24 Å away), and lies 0.4 Å off the site.", "At a charge of −1 the defect can capture a hole from the valence-band top, which frees 0.75 eV. The atoms then move, by 4.7 amu^½ Å in mass-weighted distance, and give 0.12 eV to phonons, so the emission peaks at 0.63 eV. By the forces that set off that motion, the phonons' mean energy is 15 meV, and so the Huang–Rhys factor is 8.1. That makes the band 0.10 eV wide at half its height in the cold, and 0.19 eV at 300 K. The two states' parabolas cross 0.80 eV up, which is the classical barrier to capture without light. Any error in HSE06's gap passes into these energies. Stiff modes rule the phonons' mean energy, so the Huang–Rhys factor is a lower bound. In our tests in GaN, this method's emission peaks were 0.15 to 0.9 eV too low.", "The charge +1 would be stable if its energy weren't taken to move with the valence-band top from r²SCAN to HSE06. In our runs HSE06 gave about two thirds of such defects a positive charge, so any level near that band may be wrong, and +1 may be stable.", "These numbers aren't settled, and are only for information. With the Fermi level at the valence-band top, the formation energy came out at 2.16 eV at a charge of +1.", "The remaining notes are on the crystal's structure and ground state.", "The crystal lies 10 meV per atom above another structure of this formula, one built by analogy with a form of PtSe₂, in space group P-3m1.", "In r²SCAN+rVV10, a gap as narrow as this crystal's is often half the real one, or less."], "on_the_method": {"known_error": "Twenty donors' levels were 0.15 eV from measured ones on average, but the seven deeper than 0.1 eV were 0.4 off and the worst 1.4; formation energies were 0.5 eV off for Schottky and Frenkel pairs, nearly all in halides, and a like calculation of neutral oxygen vacancies was 0.8 eV off."}}, "run_times": {"this_property": ["Our DFT code, r²SCAN single point, 2 runs (6 atoms): 7 s (72 k-points) and 16 s (320 k-points) on 4 vCPUs (AMD EPYC).", "Our DFT code, r²SCAN single point with band energies (6 atoms, 162 k-points, bands at 277 k-points): 10 s on 16 vCPUs (AMD EPYC).", "Our DFT code, r²SCAN single point with band energies, 2 runs (6 atoms, 162 k-points): 10 s (bands at 15 k-points) and 12 s (bands at 44 k-points) on 4 vCPUs (AMD EPYC).", "Our DFT code, HSE06 single point with band energies (6 atoms, 126 k-points, bands at 8 k-points): 2.4 min on 16 vCPUs (Intel Xeon).", "Our DFT code, r²SCAN single point with band energies (6 atoms, 160 k-points, bands at 4 k-points): 16 s on 4 vCPUs (Intel Xeon).", "Our DFT code, r²SCAN DFPT Γ-point phonons, permittivity and Born charges with their ground state (6 atoms, 320 k-points, further k-points of its own for the field's response): 1.8 min on 16 vCPUs (Intel Xeon).", "pydefect, finite-size charge corrections, 11 runs: 2 to 3 s each on 4 vCPUs (AMD EPYC), summing to 23 s.", "Its runs, timed or not, include those on the perfect crystal, and any on an element, but not those behind its hull of competing phases."]}}